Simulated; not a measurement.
{"formula": "MgZn3S4", "space_group": "Pm", "property": "shifts of the vibrations at Γ with pressure", "method": {"name": "harmonic modes at Γ, from force constants by perturbation theory in r²SCAN, in cells with 2% less and more volume, with the shape and atoms relaxed", "program": "The DFT code, with our own scripts for the modes and their slopes", "known_error": "In our tests on 14 insulators without moments, half of 62 measured slopes, all under 10 cm⁻¹ per GPa, were met within 0.4, and nine in ten within 1.1."}, "notes": ["A Grüneisen parameter is −d ln ν/d ln V, and a slope is that times the frequency over the bulk modulus, both at zero pressure and 0 K.", "In our tests, two codes' Grüneisen parameters differed by up to 0.15 for lines above 170 cm⁻¹, and mostly by up to 0.4 for those from 90 to 150, and none under 90 was compared. For a line near 90 cm⁻¹ that pressure softens fast, they were −5.9 and −4.4.", "Polar modes are taken at their transverse frequencies.", "The cell's angles change too, so the axes' changes needn't add up to the volume's.", "The remaining notes are on the crystal's structure and ground state.", "The gap in r²SCAN is typically 20 to 30% too narrow, by our tests."], "values": {"highest_mode_slope_cm-1_per_GPa": 7.6, "highest_mode_gruneisen_parameter": 1.5, "least_gruneisen_parameter_of_modes_from_50_cm-1": -1.2, "modes": [{"frequency_cm-1": 69, "symmetry": "A″", "allowed_in": "Raman and infrared", "gruneisen_parameter": -1.2, "slope_cm-1_per_GPa": -1.2, "kinetic_energy_and_motion": "Zn 75%, S 25%"}, {"frequency_cm-1": 75, "symmetry": "A′", "allowed_in": "Raman and infrared", "gruneisen_parameter": -1.2, "slope_cm-1_per_GPa": -1.3, "kinetic_energy_and_motion": "Zn 62%, S 30%"}, {"frequency_cm-1": 78, "symmetry": "A″", "allowed_in": "Raman and infrared", "gruneisen_parameter": -1.1, "slope_cm-1_per_GPa": -1.2, "kinetic_energy_and_motion": "Zn 53%, S 32%"}, {"frequency_cm-1": 100, "symmetry": "A″", "allowed_in": "Raman and infrared", "gruneisen_parameter": -1.2, "slope_cm-1_per_GPa": -1.7, "kinetic_energy_and_motion": "Zn 43%, S 33%, Mg 24%"}, {"frequency_cm-1": 102, "symmetry": "A′", "allowed_in": "Raman and infrared", "gruneisen_parameter": 0.0, "slope_cm-1_per_GPa": 0.0, "kinetic_energy_and_motion": "Zn 74%, S 21%"}, {"frequency_cm-1": 126, "symmetry": "A′", "allowed_in": "Raman and infrared", "gruneisen_parameter": 0.1, "slope_cm-1_per_GPa": 0.2, "kinetic_energy_and_motion": "Zn 68%, S 18%"}, {"frequency_cm-1": 183, "symmetry": "A′", "allowed_in": "Raman and infrared", "gruneisen_parameter": 1.04, "slope_cm-1_per_GPa": 2.6, "kinetic_energy_and_motion": "Zn 90%"}, {"frequency_cm-1": 212, "symmetry": "A′", "allowed_in": "Raman and infrared", "gruneisen_parameter": 0.79, "slope_cm-1_per_GPa": 2.3, "kinetic_energy_and_motion": "Zn 57%, S 24%, Mg 19%"}, {"frequency_cm-1": 227, "symmetry": "A′", "allowed_in": "Raman and infrared", "gruneisen_parameter": 0.99, "slope_cm-1_per_GPa": 3.1, "kinetic_energy_and_motion": "Zn 52%, S 31%, Mg 17%"}, {"frequency_cm-1": 262, "symmetry": "A′", "allowed_in": "Raman and infrared", "gruneisen_parameter": 1.95, "slope_cm-1_per_GPa": 7.0, "kinetic_energy_and_motion": "S 71%, Zn 29%; stretches Zn–S"}, {"frequency_cm-1": 263, "symmetry": "A″", "allowed_in": "Raman and infrared", "gruneisen_parameter": 1.93, "slope_cm-1_per_GPa": 7.0, "kinetic_energy_and_motion": "S 71%, Zn 29%; stretches Zn–S"}, {"frequency_cm-1": 274, "symmetry": "A″", "allowed_in": "Raman and infrared", "gruneisen_parameter": 1.93, "slope_cm-1_per_GPa": 7.3, "kinetic_energy_and_motion": "S 75%, Zn 25%; stretches Zn–S"}, {"frequency_cm-1": 276, "symmetry": "A′", "allowed_in": "Raman and infrared", "gruneisen_parameter": 1.85, "slope_cm-1_per_GPa": 7.0, "kinetic_energy_and_motion": "S 74%, Zn 23%; stretches Zn–S"}, {"frequency_cm-1": 287, "symmetry": "A″", "allowed_in": "Raman and infrared", "gruneisen_parameter": 1.84, "slope_cm-1_per_GPa": 7.3, "kinetic_energy_and_motion": "S 81%, Zn 18%; stretches Zn–S"}, {"frequency_cm-1": 300, "symmetry": "A′", "allowed_in": "Raman and infrared", "gruneisen_parameter": 1.45, "slope_cm-1_per_GPa": 6.0, "kinetic_energy_and_motion": "S 88%; stretches Zn–S"}, {"frequency_cm-1": 305, "symmetry": "A′", "allowed_in": "Raman and infrared", "gruneisen_parameter": 1.36, "slope_cm-1_per_GPa": 5.7, "kinetic_energy_and_motion": "S 80%"}, {"frequency_cm-1": 316, "symmetry": "A′", "allowed_in": "Raman and infrared", "gruneisen_parameter": 1.46, "slope_cm-1_per_GPa": 6.4, "kinetic_energy_and_motion": "S 90%; stretches Zn–S"}, {"frequency_cm-1": 329, "symmetry": "A′", "allowed_in": "Raman and infrared", "gruneisen_parameter": 1.38, "slope_cm-1_per_GPa": 6.2, "kinetic_energy_and_motion": "S 96%; stretches Zn–S"}, {"frequency_cm-1": 360, "symmetry": "A′", "allowed_in": "Raman and infrared", "gruneisen_parameter": 1.54, "slope_cm-1_per_GPa": 7.6, "kinetic_energy_and_motion": "Mg 58%, S 42%; stretches Mg–S"}, {"frequency_cm-1": 363, "symmetry": "A′", "allowed_in": "Raman and infrared", "gruneisen_parameter": 1.69, "slope_cm-1_per_GPa": 8.4, "kinetic_energy_and_motion": "S 54%, Mg 46%; stretches Mg–S"}, {"frequency_cm-1": 370, "symmetry": "A″", "allowed_in": "Raman and infrared", "gruneisen_parameter": 1.5, "slope_cm-1_per_GPa": 7.6, "kinetic_energy_and_motion": "Mg 54%, S 46%; stretches Mg–S"}], "bulk_modulus_GPa": 73, "percent_change_of_axes_for_1_percent_of_volume": {"a": 0.31, "b": 0.35, "c": 0.34}}, "structure": {"cell": {"a": 6.308, "b": 3.856, "c": 6.694, "beta": 90.03}, "sites": [["Mg", "1a", 0, 0, 0], ["Zn", "1a", 0.4992, 0, 0.6632], ["Zn", "1b", 0.4993, 0.5, 0.17], ["Zn", "1b", 1, 0.5, 0.5004], ["S", "1a", 0.1276, 0, 0.6577], ["S", "1a", 0.6125, 0, 0.9988], ["S", "1b", 0.1301, 0.5, 0.1768], ["S", "1b", 0.6271, 0.5, 0.5006]], "relaxed_in": "r²SCAN", "starting_structure": "a calculated one from the Alexandria database"}, "ground_state": {"method": "r²SCAN", "program": "dft", "energy_above_hull_meV_per_atom": 19, "magnetic_order": "none"}, "notes_on_the_results": {"notes": ["A separate calculation of its harmonic spectrum, by frozen waves, found no imaginary mode at its own wavevectors."]}, "run_times": {"this_property": ["r²SCAN relaxation in a fixed cell, 7 runs (8 atoms, 216 k-points): from 9 s (2 steps) to 18 s (4 steps) on 16 vCPUs (AMD EPYC), summing to 1.7 min.", "r²SCAN DFPT Γ-point phonons with their ground state, 3 runs (8 atoms, 90 k-points): 13 to 19 s each on 16 vCPUs, summing to 50 s.", "Together these used 40 vCPU-minutes."]}}